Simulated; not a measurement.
{"formula": "CoAl", "space_group": "Pm-3m", "property": "electron–phonon coupling and superconductivity", "method": {"name": "An attempt at harmonic phonons and their coupling to the electrons by linear response in r²SCAN, without spin–orbit coupling, and then at the isotropic Eliashberg equations, with an assumed μ* of 0.13, the conventional value (arXiv:cond-mat/9604124), which we take at the phonons' root mean square energy", "program": "dft", "known_error": "In our tests on 39 superconductors it gave 0.3 to 5.5 times the measured transition temperature, and typically 1.3 times, on 20 its λ was typically 1.5 times the value inferred from experiment, and a few metals that hardly superconduct, or don't, got transitions of up to 12 K."}, "notes": ["The remaining notes are on the crystal's structure and ground state.", "r²SCAN can give a metal moments that are too large, or that the real one lacks, and can choose the wrong order."], "caution": "Some of these results are doubtful; see the notes after them.", "structure": {"cell": {"a": 2.834}, "sites": [["Co", "1a", 0, 0, 0], ["Al", "1b", 0.5, 0.5, 0.5]], "relaxed_in": "r²SCAN", "starting_structure": "a calculated one from the Materials Project"}, "values": {"electron_phonon_coupling_lambda": null, "superconducting_temperature_K": null}, "ground_state": {"method": "r²SCAN", "program": "dft", "energy_above_hull_meV_per_atom": 0, "magnetic_order": "antiferromagnetic"}, "notes_on_the_results": {"notes": ["No value is given. The ground state has moments, which a run in PBEsol didn't keep, and this calculation is of the crystal without them.", "The run's numbers follow all the same. They may be far off.", "The DFT code relaxed the crystal again in r²SCAN, where its volume is 1.2% smaller. Linear response gave its harmonic phonons and their coupling to the electrons, on a mesh that stands for a supercell 12 Å wide. The electrons' smearing of 0.4 eV, with which the phonons were calculated, can hide a weak charge-density wave.", "Coupling: λ = 0.05, with 0.29 states per eV per atom at r²SCAN's Fermi level. The phonons that couple have a logarithmic mean of 26.7 meV and a root mean square of 32.5 meV, so λ⟨ω²⟩ = 57 meV². That product goes inversely as the mass of the atoms that move, so it compares the strength of scattering only between crystals of like masses. The highest phonon is 53.1 meV.", "Phonons under 29.5 meV give half of λ. By wavevector, the 17% of the zone that couples most strongly gives half. The three lowest of the 6 branches give 73%. By the atoms that move, Co gives 0.04 and Al gives 0.02.", "Transition: the isotropic Eliashberg equations give none down to 0.1 K with an assumed repulsion of μ* = 0.13, or even 0.10.", "The coupling makes the electrons 1 + λ = 1.05 times as heavy, and with that their heat capacity over the temperature is γ = 1.46 mJ/(mol K²) per formula unit. The bands alone give a plasma energy of E = 3.8 eV and a Fermi speed of v = 0.46 × 10⁶ m/s, in the mean over directions. With no isotropic transition, no gap, penetration depth or coherence length is given.", "With an eighth of the points on the mesh for the Fermi surface, λ comes out within 1%. The full mesh's density of states is within 3% of the converged one. The phonons' own mesh wasn't refined. The phonons were calculated directly at only some of the wavevectors that would double the primitive cell, so an instability there could be missed. They are only interpolated at q = (0.5, 0, 0) and q = (0.5, 0.5, 0) in the reciprocal axes of the cell that is given.", "The remaining notes are on the crystal's structure and ground state.", "In its magnetic order, a distortion strains the crystal by up to 1.7%, which is averaged out in the structure that is given."]}, "run_times": {"this_property": ["r²SCAN single point (2 atoms, 500 k-points): 1 s on 4 vCPUs (AMD EPYC).", "r²SCAN relaxation, 2 runs (2 atoms): 9 s (4,000 k-points, 4 steps) and 10 s (9,826 k-points, 2 steps) on 4 vCPUs (AMD EPYC).", "r²SCAN DFPT electron–phonon coupling with its ground state, Boltzmann resistivity and Eliashberg equations (2 atoms, 1,458 k-points, 54-point q-mesh, 27,648-point fine k- and q-mesh): 3.7 min on 16 vCPUs (Intel Xeon).", "Together these used 60 vCPU-minutes."]}}